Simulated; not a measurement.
{"formula": "CuGaSe2", "space_group": "I-42d", "property": "barrier to an ion's migration", "of": {"ion": "Cu", "charge": 1, "mechanism": "vacancy", "path": "the easiest"}, "method": {"name": "r²SCAN in a supercell, on paths from nudged elastic bands in the learned potential PET-MAD", "program": "The DFT code, with UPET 0.3.1 and ASE 3.30 for the paths"}, "notes": ["The barrier is the least energy, above the lowest form of one isolated vacancy, at which the hops that were found join into an endless path. The energy to make the vacancy, its binding to other defects, and zero-point motion are left out.", "The supercell has 64 atoms and repeats every 11.2 Å, with the crystal's lattice held. The vacancy is made by removing Cu⁺, against a uniform background charge, so no polaron goes with it.", "The potential's own values, the neighbours at the saddle and the size corrections come from structures that the learned potential PET-MAD relaxed and DFT didn't. The potential was trained on r²SCAN, and has no notion of charge.", "Each energy has its own size correction, for the strain between the defect and its periodic copies, which the potential finds in a cell of 320 atoms.", "The search follows a limited number of forms and hops, and can miss a lower path.", "Fixed settings of the search for hops, unless a run says otherwise: BFGS relaxes the defect's forms to 0.015 eV/Å or for 150 steps, whichever comes first. A band starts with 5 to 9 images between its ends, and has springs of 1 eV/Å² and the improved tangent. FIRE moves it to 0.3 eV/Å or for 25 steps, and then, with its top image climbing and looser limits for the others, to 0.04 eV/Å or for 80 steps. A band that passes a resting place is split there. A top image that hasn't settled is then moved on its own, by BFGS. A hop is given up if its ends relax to other places, if over 0.12 eV/Å is left on its top image, or if an atom jumps over 2.2 Å between images. In a larger cell BFGS relaxes each form and saddle to 0.01 eV/Å or for 110 steps, with a saddle kept from moving along its band. Any band still running 120 minutes into the search is stopped, and so is any relaxation at 180 minutes.", "Fixed settings of DFT's correction of a hop: it takes up to 10 quasi-Newton steps, which start from the potential's force constants and move no atom over 0.2 Å. They end once the next is predicted to change the energy by under 0.02 eV, or 0.06 after the last that is allowed, and that change is added. A saddle whose first forces reach 0.15 eV/Å (rms) is also tested by a step off it, if any step is left.", "The remaining notes are on the crystal's structure and ground state.", "r²SCAN puts Cu's and Ag's filled d levels too high, so such a compound's gap is typically 0.6 to 1.1 eV too narrow, and can close."], "values": {"barrier_eV": 0.99, "path_crosses_the_crystal": "in all three directions", "hops_calculated_in_DFT": [{"between": "two Cu sites", "length_Å": 3.94, "direction": "along ⟨201⟩", "saddle_above_the_lowest_form_eV": 0.99}, {"between": "two Cu sites", "length_Å": 5.61, "direction": "along a", "saddle_above_the_lowest_form_eV": 1.17}], "neighbours_of_the_moving_ion": {"at_the_limiting_saddle": "3 Se at 2.34 to 2.71 Å, 2 more Se at 2.76 to 2.79 Å and 2 Ga at 2.93 to 2.99 Å", "nearest_other_atom_there": "Se at 3.59 Å", "nearest_Se_there_had_they_not_moved": "2.12 to 2.89 Å", "nearest_Se_when_it_is_on_its_lattice_site": "4 at 2.41 Å"}, "size_correction_in_the_barrier_eV": -0.02, "by_the_learned_potential_alone": {"barrier_eV": 0.98, "energies_along_the_limiting_hop_without_size_correction_eV": [0.0, 0.18, 0.5, 0.84, 0.99, 0.81, 0.47, 0.17, 0.0], "limiting_hop_bows_by_Å": 0.8}}, "structure": {"cell": {"a": 5.608, "c": 11.097}, "sites": [["Cu", "4a", 0, 0, 0], ["Ga", "4b", 0, 0, 0.5], ["Se", "8d", 0.2464, 0.25, 0.125]], "relaxed_in": "r²SCAN", "starting_structure": "a measured one from the Crystallography Open Database"}, "ground_state": {"method": "r²SCAN", "program": "dft", "energy_above_hull_meV_per_atom": 0, "magnetic_order": "none"}, "notes_on_the_results": {"notes": ["For the lowest vacancy, the limiting saddle and the other saddle, DFT's energy is that of a structure which the potential relaxed and DFT didn't, since DFT's forces on it were already small.", "On the potential's vacancy and saddle, r²SCAN found forces of 0.03 eV/Å (rms), so small that the energy to be gained by relaxing was only estimated.", "In the supercell the potential has 0.99 eV for the saddle that limits its own easiest path, and on the same structures, with no atom moved, a second potential, PET-OMat, has 0.93 eV."]}, "run_times": {"this_property": ["The learned potential PET-MAD, relaxations and nudged elastic bands for a vacancy's hops (63 atoms, at least 2 paths, minima and saddles relaxed again with 319 atoms): 3.2 min on 16 vCPUs (AMD EPYC).", "The learned potential PET-MAD, finite-difference Hessian to precondition DFT's steps, 3 runs (63 atoms): 80 s to 1.8 min each on 4 vCPUs (AMD EPYC), summing to 4.8 min.", "r²SCAN single point, 3 runs (63 atoms, 9 k-points, charged cell): 39 to 68 s each on 16 vCPUs (AMD EPYC), summing to 2.8 min.", "Together these used 1.9 vCPU-hours."]}}